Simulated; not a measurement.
{"formula": "Hf2Al3Ge3", "space_group": "P-4m2", "property": "electric field gradients and quadrupole couplings", "method": {"name": "r²SCAN", "program": "dft", "known_error": "In our tests on 74 crystals, 83 quadrupole couplings of various elements lay typically 10% from the measured ones, and within 25% four times in five, though small ones can be far off."}, "notes": ["The gradients are for atoms at rest. Vzz is the tensor's principal value of largest size. A coupling is the size of eQVzz/h, for the isotope's tabulated quadrupole moment Q (Stone, IAEA, INDC(NDS)-0833, 2021). A site's number counts its element's sites in the structure's order.", "Spin–orbit coupling is left out, which can move the gradients at and beside Hf. In our tests it moved some heavy elements' by next to nothing, and Bi's in Bi₂Se₃ by over half."], "caution": "Some of these results are doubtful; see the notes after them.", "structure": {"cell": {"a": 3.844, "c": 9.206}, "sites": [["Hf", "2g", 0, 0.5, 0.2571], ["Al", "1a", 0, 0, 0], ["Al", "1b", 0.5, 0.5, 0], ["Al", "1c", 0.5, 0.5, 0.5], ["Ge", "1d", 0, 0, 0.5], ["Ge", "2g", 0, 0.5, 0.7748]], "relaxed_in": "r²SCAN", "starting_structure": "a calculated one, made by putting other elements into a structure from the Materials Project or the Crystallography Open Database and relaxing it with the learned potential PET-OMat"}, "values": {"sites": {"Hf": {"Vzz_1e21_V_per_m2": -5.2, "asymmetry": 0.16, "isotope": "177Hf", "quadrupole_coupling_size_MHz": 423, "highest_NQR_line_MHz": 90.5}, "Al1": {"Vzz_1e21_V_per_m2": 0.63, "asymmetry": 0.0, "Vzz_axis": "along c", "isotope": "27Al", "quadrupole_coupling_size_MHz": 2.25, "highest_NQR_line_MHz": 0.675}, "Al2": {"Vzz_1e21_V_per_m2": 0.54, "asymmetry": 0.0, "Vzz_axis": "along c", "isotope": "27Al", "quadrupole_coupling_size_MHz": 1.9, "highest_NQR_line_MHz": 0.569}, "Al3": {"Vzz_1e21_V_per_m2": -1.16, "asymmetry": 0.0, "Vzz_axis": "along c", "isotope": "27Al", "quadrupole_coupling_size_MHz": 4.1, "highest_NQR_line_MHz": 1.23}, "Ge1": {"Vzz_1e21_V_per_m2": 3.11, "asymmetry": 0.0, "isotope": "73Ge", "quadrupole_coupling_size_MHz": 14.8, "highest_NQR_line_MHz": 2.46}, "Ge2": {"Vzz_1e21_V_per_m2": 15.4, "asymmetry": 0.04, "isotope": "73Ge", "quadrupole_coupling_size_MHz": 73.1, "highest_NQR_line_MHz": 12.2}}}, "ground_state": {"method": "r²SCAN", "program": "dft", "energy_above_hull_meV_per_atom": 78, "magnetic_order": "none"}, "notes_on_the_results": {"notes": ["By Löwdin's projections, Al1's p orbital along the axis of Vzz holds 0.69 electrons, and the two across it 0.71 each on average; Al2's p orbital along the axis of Vzz holds 0.70 electrons, and the two across it 0.72 each on average; Al3's p orbital along the axis of Vzz holds 0.75 electrons, and the two across it 0.63 each on average. These counts move charge from anions to cations, so they compare only between sites with like neighbours, and to about 0.03 electron. In our tests an imbalance of under 0.2 electron followed the gradient poorly.", "At Hf, Ge1 and Ge2, a coarser mesh of k-points may change the gradient by up to a quarter, or by 0.04 × 10²¹ V/m² where it is small."]}, "run_times": {"this_property": ["r²SCAN single point with electric field gradients (8 atoms, 2,904 k-points): 20 s on 16 vCPUs (AMD EPYC).", "r²SCAN single point with electric field gradients (8 atoms, 1,352 k-points): 44 s on 4 vCPUs (Intel Xeon).", "r²SCAN single point (8 atoms, 648 k-points): 28 s on 4 vCPUs (Intel Xeon).", "Together these used 10 vCPU-minutes."]}}